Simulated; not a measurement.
{"step": "MoCp(NO)* → Mo(NO)* + (Cp)*", "abbreviations": {"Cp": "cyclopentadienyl, C5H5"}, "face": "Mo(111)", "about": "Part of a network of reactions for the thermal atomic layer deposition of Mo on itself. The slab was cut from the crystal at rev-vdW-DF2's lattice (a = 3.149 Å), and is 9.7 Å thick, with its lowest 50% of atoms held. In rev-vdW-DF2 its surface energy is 8% above that of the lowest face that was tried, (110). In rev-vdW-DF2's tests of this slab with Cl, CO and an adatom, a finer k-mesh than the energies' moved an energy of adsorption by up to 0.03 eV (1.5%), a wider cell (where the site was the same) by 0.010 eV (0.6%), and more held layers by 0.06 eV (3.7%), where the percentages are of those energies' mean size.", "method": "Plane-wave PAW DFT in our DFT code. rev-vdW-DF2 made the structures and vibrations, from starts that learned potentials proposed, and r²SCAN+rVV10, optB88-vdW and RPBE are single points on those structures. optB88-vdW is close kin to rev-vdW-DF2, so their agreement shows little, and RPBE has no dispersion, so it binds large fragments too weakly. A star marks what is adsorbed. Each fragment is alone in its cell on a clean face, where a film that grows is crowded and rough. Energies are electronic, with no zero-point energy unless they say so. The slab is Mo84, with its lowest 42 atoms held, in a cell of 1.20 nm² by 25 Å, with a dipole correction. Its k-mesh is 2×2 shifted for structures and 3×3 shifted for energies, which are extrapolated from a Gaussian smearing of 0.2 eV. Each energy had a search for lower electronic states. rev-vdW-DF2's also tested for a magnet, and the other methods have spin only where it found one. Wavenumbers are with the slab held still, so by the reduced mass the stretch of a bond to one of its atoms is too low, by up to about half where that atom is much the lighter. Reactants and products are each at their lowest found, and apart, from runs that aren't among those timed here. Atoms count as bonded within 1.22 times the sum of their covalent radii plus 0.1 Å, and hollows of different stacking aren't told apart.", "search": "The learned potential PET-MAD began 64 scans, and refined the lowest, which it also tried at 24 other places. Another learned potential climbed from 32 copies of the lowest tops. DFT tried 3 of the lowest paths, and a lower one may exist. Moves between sites and conformers are taken to be faster than the step. One calculator jumped between all these structures, which is the likely cause of any warning on its trajectory's energy.", "known_errors": ["Against 15 barriers of small molecules on Ru, Rh, Ir and NiAl, derived from measurements (three are those of functionals that match molecular beams, one of them RPBE), the mean absolute error was 0.41 eV (46% of the mean size) in rev-vdW-DF2, 0.50 (55%) in r²SCAN+rVV10, 0.35 (39%) in optB88-vdW and 0.16 (18%) in RPBE. On average rev-vdW-DF2 put the 7 from the gas 0.56 eV (77%) too low, the 5 splittings on the surface 0.29 eV (31%) too low and the 3 recombinations 0.28 eV (22%) too high. In rev-vdW-DF2, 29 differences between them of over 0.2 eV (0.87 on average) were 58% off, and 86% had the right sign. So rev-vdW-DF2 missed our pass mark (0.2 eV and 25%, with differences under 50% off and 85% right in sign). RPBE met it. Trends between faces are barely tested. No measured case had a halogen, a precursor or a large ligand, or was on Mo or a silicide.", "In all 26 whole reactions that were checked against tabulated enthalpies (of metal halides, carbonyls and RuO₄), all four methods put the way from the gaseous precursor to the film too far uphill, by a mean 1.6 to 1.9 eV a molecule (47% to 57% of the mean size). Their spread doesn't show this error, and how it's shared among the steps is unknown.", "A random 162 steps were searched again on PET-MAD alone, about three times as hard and from another seed. In rev-vdW-DF2 its top was over 0.1 eV lower (about 14% of a typical barrier) in 24, and that much higher in 11. Only 10 of the lower ones were converged saddles that lead to the products, and those were at most 0.5 eV lower.", "As a test of the program alone, VASP made r²SCAN+rVV10 single points on the same structures for 1099 steps of smaller fragments without spin. Its barriers differed from our DFT code's by a mean 0.004 eV (0.6% of their mean size), and by at most 0.03."], "outcome": "The top is a saddle that was converged on DFT's forces, with a negative curvature along its mode. DFT relaxations from its two sides gave the structures before and after it. Those could stop at 0.05 eV/Å, so either may be a shelf and no true minimum.", "top_above_the_reactants_eV": {"rev-vdW-DF2": 0.56, "r²SCAN+rVV10": 0.59, "optB88-vdW": 0.59, "RPBE": 0.7, "range": "0.14 eV, 23% of their mean size (0.03 eV without RPBE)"}, "reaction_energy_eV": {"rev-vdW-DF2": -0.02, "r²SCAN+rVV10": 0.06, "optB88-vdW": -0.04, "RPBE": -0.18, "range": "0.24 eV, of values near zero (0.10 eV without RPBE)", "signs": "differ"}, "rates": {"about": "By transition-state theory, at kT/h over the highest in free energy of the top and the two sides, with no tunnelling, diffusion or count of equivalent paths. Where two fragments meet, a constant is per site, and is to be multiplied by both coverages. The adsorbate's atoms vibrate harmonically on a rigid slab, with imaginary modes and those under 50 cm⁻¹ raised to that, which understates the entropy of what is loosely bound.", "°C": [200, 300, 400], "forward": {"rev-vdW-DF2_zero_point_change_to_the_top_eV": -0.09, "rev-vdW-DF2_prefactor_over_the_top_at_300_°C_per_s": "3.5e+12", "log10_rate_constant_per_s": {"rev-vdW-DF2": [7.5, 8.4, 9.0], "r²SCAN+rVV10": [7.3, 8.2, 8.9], "optB88-vdW": [7.2, 8.1, 8.8], "RPBE": [6.1, 7.2, 8.0], "range": [1.4, 1.2, 1.0], "range_without_RPBE": [0.3, 0.3, 0.2]}}, "backward": {"rev-vdW-DF2_zero_point_change_to_the_top_eV": -0.13, "rev-vdW-DF2_prefactor_over_the_top_at_300_°C_per_s": "2.1e+12", "log10_rate_constant_per_s": {"rev-vdW-DF2": [7.5, 8.4, 9.0], "r²SCAN+rVV10": [8.0, 8.8, 9.4], "optB88-vdW": [6.9, 7.9, 8.6], "RPBE": [4.2, 5.7, 6.7], "range": [3.8, 3.1, 2.7], "range_without_RPBE": [1.1, 0.9, 0.8]}}}, "in_rev-vdW-DF2": {"apart": {"MoCp(NO)*": "Mo to 7 Mo; C to 1 Mo (×5); N to 2 Mo; O to 1 Mo", "Mo(NO)*": "Mo to 7 Mo; N to 2 Mo", "(Cp)*": "C to 1 Mo (×5)"}, "along_the_path": {"before": {"eV_against_the_top_on_the_structures_mesh": -0.54, "parting_Mo1–C2_Å": 2.64, "bonded": "Mo to 7 Mo; C to 1 Mo (×5); N to 2 Mo; O to 1 Mo"}, "top": {"eV_against_the_top_on_the_structures_mesh": 0.0, "parting_Mo1–C2_Å": 3.14, "bonded": "Mo to 7 Mo; C to 1 Mo (×3); C to 2 Mo (×2); N to 2 Mo; O to 1 Mo"}, "after": {"eV_against_the_top_on_the_structures_mesh": -0.17, "parting_Mo1–C2_Å": 3.53, "bonded": "Mo to 7 Mo; C to 1 Mo (×3); C to 2 Mo (×2); H to 1 Mo; N to 2 Mo; O to 1 Mo"}}, "at_the_top": {"bonds_to_the_slab_Å": {"Mo1–Mo(s)": [2.42, 2.64, 2.71, 2.75, 2.96, 3.01, 3.11], "C2–Mo(s)": [2.31], "C4–Mo(s)": [2.37], "C6–Mo(s)": [2.49, 2.6], "C8–Mo(s)": [2.52, 2.57], "C10–Mo(s)": [2.34], "N12–Mo(s)": [2.03, 2.3], "O13–Mo(s)": [2.2]}, "own_bonds_Å": {"C2–C4": 1.43, "C4–C6": 1.46, "C6–C8": 1.46, "C2–C10": 1.43, "C8–C10": 1.46, "Mo1–N12": 2.12, "Mo1–O13": 2.1, "N12–O13": 1.47}, "bader_charge_e": -1.71, "bader_charges_e": {"Mo1": 0.44, "C2": -0.15, "C4": -0.13, "C6": -0.23, "C8": -0.22, "C10": -0.14, "N12": -0.72, "O13": -0.71}, "work_function_eV": {"clean": 4.27, "with_it": 4.03}, "d_band_centre_of_the_bonded_atoms_when_clean_eV": -0.18, "largest_move_of_a_slab_atom_Å": 0.3, "wavenumbers_cm-1": "104i 57 113 135 144 164 197 207 260 285 322 335 387 457 530 543 653 687 730 734 761 799 851 863 883 971 1012 1016 1041 1155 1230 1289 1350 1353 2660 2729 3089 3134 3142", "structure_Å": "Mo1 0.00 0.00 0.85; C2 2.55 -0.57 2.59; H3 1.66 -0.45 3.20; C4 3.10 -1.81 2.14; H5 2.68 -2.79 2.32; C6 4.45 -1.59 1.64; H7 5.27 -2.31 1.91; C8 4.67 -0.15 1.66; H9 5.66 0.32 1.90; C10 3.47 0.47 2.21; H11 3.38 1.52 2.45; N12 -1.94 0.78 1.24; O13 -1.75 -0.53 1.88; Mo(s) -0.02 0.03 -1.57; Mo(s) -2.67 0.56 -0.65; Mo(s) 0.76 -2.43 -0.67; Mo(s) 1.63 2.02 -0.67; Mo(s) -0.90 2.49 0.13; Mo(s) 2.54 -0.47 0.28; Mo(s) -1.79 -1.92 0.17; Mo(s) 4.99 -0.93 -0.71"}}, "run_times": ["a search for a fragment's poses with the learned potential PET-MAD (97 atoms): 829 s on 16 vCPUs (AMD EPYC).", "a search for a step's saddles with the learned potential PET-MAD (97 atoms): 2,477 s on 16 vCPUs (AMD EPYC).", "rev-vdW-DF2 search for a saddle and its ends in our DFT code, with the learned potential PET-MAD choosing the steps, 2 runs (97 atoms): 650 to 2,659 s each on 16 vCPUs (AMD EPYC, Intel Xeon).", "rev-vdW-DF2 relaxation of a slab in our DFT code (84 atoms): 71 s on 16 vCPUs (Intel Xeon).", "rev-vdW-DF2 single point on a slab in our DFT code, with a search for lower electronic states, 3 runs (84 to 97 atoms): 55 to 1,164 s each on 16 vCPUs (AMD EPYC, Intel Xeon).", "r²SCAN+rVV10 single point on a slab in our DFT code, with a search for lower electronic states, 2 runs (84 to 97 atoms): 183 to 300 s each on 16 vCPUs (AMD EPYC).", "optB88-vdW single point on a slab in our DFT code, with a search for lower electronic states, 2 runs (84 to 97 atoms): 81 to 164 s each on 16 vCPUs (Intel Xeon).", "RPBE single point on a slab in our DFT code, with a search for lower electronic states, 2 runs (84 to 97 atoms): 125 to 168 s each on 16 vCPUs (Intel Xeon).", "searches for saddles and their ends with a learned potential, and not DFT (97 atoms): 34 s on one shared H100.", "rev-vdW-DF2 force constants of an adsorbate by finite differences in our DFT code, 3 runs (97 atoms): 446 to 564 s each on 16 vCPUs (AMD EPYC)."]}